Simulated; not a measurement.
{"formula": "Rb3SI", "space_group": "Pnma", "property": "Bader charges", "method": {"name": "r²SCAN+rVV10, with Bader's analysis of the density", "program": "our DFT code", "known_error": "In our tests on over 100 crystals, our DFT code's and VASP's mean charges of an element differed by 0.01 e in the median, and by about 0.3 e at most, in perchlorates, where our DFT code's match a calculation with all the electrons."}, "notes": ["A Bader charge is not an oxidation state: in a salt it's usually smaller, and in an alloy it also counts how the atoms share the space.", "Our own script averages the atoms' charges, and gives any maximum of the density on a bond between two like atoms of a non-metal or metalloid to those atoms.", "The values leave out spin–orbit coupling.", "The remaining notes are on the crystal's structure and ground state.", "The gap in r²SCAN+rVV10 is typically 20 to 30% too narrow, by our tests."], "structure": {"cell": {"a": 8.7, "b": 5.089, "c": 18.969}, "sites": [["Rb", "4c", 0.0168, 0.25, 0.088], ["Rb", "4c", 0.1539, 0.25, 0.7013], ["Rb", "4c", 0.3712, 0.25, 0.9572], ["S", "4c", 0.2655, 0.25, 0.5446], ["I", "4c", 0.1473, 0.25, 0.3021]], "relaxed_in": "r²SCAN+rVV10", "starting_structure": "a calculated one from the Alexandria database"}, "values": {"mean_charges_e": {"Rb": 0.78, "S": -1.52, "I": -0.83}, "mean_basin_volumes_Å3": {"Rb": 31.2, "S": 46.9, "I": 62.0}}, "ground_state": {"method": "r²SCAN+rVV10", "program": "our DFT code", "energy_above_hull_meV_per_atom": 23, "magnetic_order": "none"}, "notes_on_the_results": {"notes": ["The basins leave out 4% of the cell, where the density is under 0.001 electrons per bohr³."]}, "run_times": {"this_property": ["Our DFT code, r²SCAN+rVV10 single point with Bader charges (20 atoms, 60 k-points): 21 s on 16 vCPUs (Intel Xeon)."]}}